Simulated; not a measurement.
{"formula": "NbCrGe", "space_group": "Pnma", "property": "altermagnetism and spin splitting", "method": {"name": "r²SCAN", "program": "dft", "known_error": "Its classing of a given order agreed with a second analysis for all 137 antiferromagnets in our tests, so it is as sure as the calculated order and structure."}, "notes": ["In the calculated order, spins are opposed in all of the Cr–Cr pairs at 2.70 Å and in none at 3.76 Å. The real crystal's pattern can be another.", "The remaining notes are on the crystal's structure and ground state.", "r²SCAN can give a metal moments that are too large, or that the real one lacks, and can choose the wrong order.", "r²SCAN's large moments on Cr made several metals' volumes over 5% too large in our tests."], "values": {"is_altermagnet": false, "largest_spin_moment_within_a_sphere_μB": 2.7, "best_other_order_less_best_altermagnet_meV_per_magnetic_atom": -342}, "structure": {"cell": {"a": 6.4, "b": 3.755, "c": 7.74}, "sites": [["Nb", "4c", 0.0358, 0.25, 0.1738], ["Cr", "4c", 0.1364, 0.25, 0.5553], ["Ge", "4c", 0.2551, 0.25, 0.8641]], "relaxed_in": "r²SCAN", "starting_structure": "a calculated one from the Alexandria database"}, "ground_state": {"method": "r²SCAN", "program": "dft", "energy_above_hull_meV_per_atom": 0, "magnetic_order": "antiferromagnetic"}, "notes_on_the_results": {"notes": ["It isn't an altermagnet, since an inversion takes one spin's atoms to the other's, which makes the two spins' bands the same at every k-point. Of the orders that were searched, the best altermagnet lies 342 meV per Cr higher. That compares the best order of each sort on the structure and k-points of the search's rougher runs, and so leaves out what each gains by relaxing."]}}